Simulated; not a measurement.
{"formula": "SmSbTe", "space_group": "P4/nmm", "property": "band gap", "method": {"name": "HSE06, without phonons or spin–orbit coupling", "program": "our DFT code", "known_error": "In our tests HSE06 closed several narrow gaps, of up to 0.3 eV, and an optical one of 0.75 eV. A zero can also be false where the real crystal has a lower symmetry."}, "notes": ["The calculation keeps the crystal's symmetry, so it could miss a gap that needs orbitals or charges to order, or atoms to pair.", "The remaining notes are on the crystal's structure and ground state.", "Sm is calculated as trivalent, with its 4f electrons held in the core, so their moment and levels are left out. Its PAW file is pslibrary's, regenerated with an added f projector that was set by agreement with VASP.", "The ground state's values with spin–orbit coupling are our DFT code's without it, plus the changes that VASP finds in r²SCAN, since our DFT code can't add it with our PAW files that hold 4f electrons in the core."], "caution": "Some of these results are doubtful; see the notes after them.", "structure": {"origin_choice": 2, "cell": {"a": 4.285, "c": 9.423}, "sites": [["Sm", "2c", 0.25, 0.25, 0.2758], ["Sb", "2a", 0.75, 0.25, 0], ["Te", "2c", 0.25, 0.25, 0.6234]], "relaxed_in": "r²SCAN+rVV10", "starting_structure": "a calculated one from the Materials Project"}, "values": {"band_gap_eV": 0.0}, "ground_state": {"method": "r²SCAN+rVV10", "program": "our DFT code", "energy_above_hull_meV_per_atom": 0, "band_gap_eV": 0.0, "band_gap_with_spin_orbit_eV": 0.0, "magnetic_order_without_4f_moments": "none"}, "notes_on_the_results": {"notes": ["The valence and conduction bands overlap, by at least 0.34 eV.", "With spin–orbit coupling a gap may open where bands touch or cross."]}, "run_times": {"this_property": ["Our DFT code, HSE06 single point with band energies (6 atoms, 147 k-points, bands at 10 k-points): 3.4 min on 16 vCPUs (AMD EPYC)."]}}